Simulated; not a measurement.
{"formula": "Bi12GeO20", "space_group": "I23", "property": "relaxed structure and ground state", "method": {"name": "LAK", "program": "VASP 6.6.1", "in_general": "The crystal is relaxed with density functional theory in VASP, a plane-wave PAW code, using LAK, a meta-GGA functional, with spin. DFT starts from a learned potential's guess (PET-MAD or PET-OMat) where that lies near the starting structure, and from the starting structure too where the guess goes far. A few collinear magnetic orders are tried wherever a moment survives, and the relaxation keeps the starting symmetry unless such an order lowers it. All this is at 0 K, for perfectly ordered crystals, without zero-point energy, spin–orbit coupling, a Hubbard U or long-range dispersion forces. VASP gives the energies, forces and stresses, and our own optimiser moves the atoms and the cell, with the stress corrected for the finite cutoff.", "caveats": ["Spin–orbit coupling, which is left out, may narrow this gap. In our tests on 266 insulators with bismuth, pooled over methods from PBE and r²SCAN to hybrids and G₀W₀, it took 0.45 eV off the gap in the median, and up to 1.7."]}, "structure": {"cell": {"a": 10.367}, "sites": [["Bi", "24f", 0.0172, 0.1776, 0.6823], ["Ge", "2a", 0, 0, 0], ["O", "8c", 0.0994, 0.0994, 0.0994], ["O", "8c", 0.3062, 0.3062, 0.3062], ["O", "24f", 0.0142, 0.3662, 0.2533]], "relaxed_in": "LAK", "starting_structure": "a measured one from the Crystallography Open Database", "before_relaxation": {"space_group": "I23", "cell": {"a": 10.145}, "sites": [["Bi", "24f", 0.0157, 0.1759, 0.6816], ["Ge", "2a", 0, 0, 0], ["O", "8c", 0.0977, 0.0977, 0.0977], ["O", "8c", 0.3019, 0.3019, 0.3019], ["O", "24f", 0.0145, 0.3655, 0.2477]]}}, "values": {"volume_Å3_per_atom": 16.88, "density_g_per_cm3": 8.65, "formation_energy_eV_per_atom": -1.376, "band_gap_eV": 2.99, "least_direct_gap_eV": 3.31, "magnetic_order": "none"}, "measured": ["Measured at an unlisted temperature: a = 10.145 Å (Abrahams et al., Journal of Chemical Physics 47, 4034, 1967; COD 1534137). The relaxed volume is 6.7% larger. In the measured cell, the relaxed fractional coordinates put every atom within 0.08 Å of its measured place."], "notes_on_the_results": {"notes": ["Relaxed Bi₁₂GeO₂₀: space group I23, 33 atoms in the primitive cell, 16.88 Å³ per atom, 8.65 g/cm³", "Neighbours: Bi has 5 O (3 at 2.09 to 2.24 and 2 at 2.67 to 2.69 Å) [1 more O at 3.19 Å]. Ge has 4 O at 1.79 Å [GeO₄ tetrahedron]. O1 has 1 Ge at 1.79 Å and 3 Bi at 2.69 Å. O2 has 3 Bi at 2.24 Å. O3 has 3 Bi (1 at 2.09, 1 at 2.24 and 1 at 2.67 Å, the nearest two 122° apart). The shortest Bi–Bi distance is 3.70 Å and Bi–Ge 3.78 Å.", "Formation energy: −1.376 eV per atom, from rhombohedral Bi (space group R-3m), Ge (space group Fd-3m) and O₂ molecules.", "Magnetism: no moments survive from a start with parallel spins.", "Band gap (LAK): 2.99 eV, indirect, from Γ to H. The least direct gap is 3.31 eV, at a point near k = (0.6, 0, 0). Spin–orbit coupling, which is left out, may narrow this gap. In our tests on 266 insulators with bismuth, pooled over methods from PBE and r²SCAN to hybrids and G₀W₀, it took 0.45 eV off the gap in the median, and up to 1.7. Here k is in the reciprocal axes of the conventional cell."]}, "run_times": {"this_calculation": ["VASP, LAK single point (33 atoms, 2×2×2 k-mesh, spin-polarised, light settings): 16 min on 4 vCPUs (AMD EPYC).", "The learned potential PET-OMat, finite-difference Hessian to precondition DFT's relaxation, 2 runs (33 atoms): 9 to 10 s each on 4 vCPUs (AMD EPYC).", "VASP, LAK relaxation, 2 runs (33 atoms): 14 min (2×2×2 k-mesh, 5 steps) and 19 min (32 k-points, 3 steps) on 16 vCPUs (AMD EPYC).", "VASP, LAK single point with band energies (33 atoms, 3×3×3 k-mesh, bands at 81 k-points): 48 min on 16 vCPUs (AMD EPYC).", "Together these used 23 vCPU-hours."]}}